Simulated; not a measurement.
{"step": "Al(C2H5)I* → AlI* + C2H5*", "face": "Al₃Sc(111)", "about": "Part of a network of reactions for the thermal atomic layer deposition of Al3Sc on itself. The slab was cut from the crystal at rev-vdW-DF2's lattice (a = 4.094 Å), and is 7.3 Å thick, with its lowest 50% of atoms held and Al and Sc outermost. In rev-vdW-DF2 it had the lowest surface energy of 9 endings of 5 low-index faces that aren't polar, each in its smallest cell, at chemical potentials midway between those of the film's equilibria with its two neighbouring solids. In rev-vdW-DF2's tests of this slab with Cl, CO and an adatom, a finer k-mesh than the energies' moved an energy of adsorption by up to 0.03 eV (2.3%), a wider cell (where the site was the same) by 0.04 eV (2.8%), and more held layers by 0.11 eV (7.6%), where the percentages are of those energies' mean size.", "method": "Plane-wave PAW DFT in our DFT code. rev-vdW-DF2 made the structures and vibrations, from starts that learned potentials proposed, and r²SCAN+rVV10, optB88-vdW and RPBE are single points on those structures. optB88-vdW is close kin to rev-vdW-DF2, so their agreement shows little, and RPBE has no dispersion, so it binds large fragments too weakly. A star marks what is adsorbed. Each fragment is alone in its cell on a clean face, where a film that grows is crowded and rough. Energies are electronic, with no zero-point energy unless they say so. The slab is Al48Sc16, with its lowest 32 atoms held, in a cell of 1.16 nm² by 25 Å, with a dipole correction. Its k-mesh is 2×2 shifted for structures and 3×3 shifted for energies, which are extrapolated from a Gaussian smearing of 0.2 eV. Each energy had a search for lower electronic states. rev-vdW-DF2's also tested for a magnet, and the other methods have spin only where it found one. Wavenumbers are with the slab held still, so by the reduced mass the stretch of a bond to one of its atoms is too low, by up to about half where that atom is much the lighter. Reactants and products are each at their lowest found, and apart, from runs that aren't among those timed here. Atoms count as bonded within 1.22 times the sum of their covalent radii plus 0.1 Å, and hollows of different stacking aren't told apart.", "search": "The learned potential PET-MAD began 18 scans and 40 guesses with the bonds half made, and refined the lowest, which it also tried at 24 other places. Another learned potential climbed from 32 copies of the lowest tops. DFT tried 4 of the lowest paths, and a lower one may exist. Moves between sites and conformers are taken to be faster than the step. One calculator jumped between all these structures, which is the likely cause of any warning on its trajectory's energy.", "known_errors": ["Against 15 barriers of small molecules on Ru, Rh, Ir and NiAl, derived from measurements (three are those of functionals that match molecular beams, one of them RPBE), the mean absolute error was 0.41 eV (46% of the mean size) in rev-vdW-DF2, 0.50 (55%) in r²SCAN+rVV10, 0.35 (39%) in optB88-vdW and 0.16 (18%) in RPBE. On average rev-vdW-DF2 put the 7 from the gas 0.56 eV (77%) too low, the 5 splittings on the surface 0.29 eV (31%) too low and the 3 recombinations 0.28 eV (22%) too high. In rev-vdW-DF2, 29 differences between them of over 0.2 eV (0.87 on average) were 58% off, and 86% had the right sign. So rev-vdW-DF2 missed our pass mark (0.2 eV and 25%, with differences under 50% off and 85% right in sign). RPBE met it. Trends between faces are barely tested. No measured case had a halogen, a precursor or a large ligand, or was on Mo or a silicide.", "In all 26 whole reactions that were checked against tabulated enthalpies (of metal halides, carbonyls and RuO₄), all four methods put the way from the gaseous precursor to the film too far uphill, by a mean 1.6 to 1.9 eV a molecule (47% to 57% of the mean size). Their spread doesn't show this error, and how it's shared among the steps is unknown.", "A random 162 steps were searched again on PET-MAD alone, about three times as hard and from another seed. In rev-vdW-DF2 its top was over 0.1 eV lower (about 14% of a typical barrier) in 24, and that much higher in 11. Only 10 of the lower ones were converged saddles that lead to the products, and those were at most 0.5 eV lower.", "As a test of the program alone, VASP made r²SCAN+rVV10 single points on the same structures for 1099 steps of smaller fragments without spin. Its barriers differed from our DFT code's by a mean 0.004 eV (0.6% of their mean size), and by at most 0.03."], "outcome": "The top is a saddle that was converged on DFT's forces, with a negative curvature along its mode. DFT relaxations from its two sides gave the structures before and after it. Those could stop at 0.05 eV/Å, so either may be a shelf and no true minimum.", "top_above_the_reactants_eV": {"rev-vdW-DF2": 1.13, "r²SCAN+rVV10": 1.1, "optB88-vdW": 1.17, "RPBE": 1.26, "range": "0.16 eV, 14% of their mean size (0.07 eV without RPBE)"}, "reaction_energy_eV": {"rev-vdW-DF2": 0.34, "r²SCAN+rVV10": 0.19, "optB88-vdW": 0.39, "RPBE": 0.37, "range": "0.20 eV, 62% of their mean size (0.20 eV without RPBE)", "signs": "agree"}, "rates": {"about": "By transition-state theory, at kT/h over the highest in free energy of the top and the two sides, with no tunnelling, diffusion or count of equivalent paths. Where two fragments meet, a constant is per site, and is to be multiplied by both coverages. The adsorbate's atoms vibrate harmonically on a rigid slab, with imaginary modes and those under 50 cm⁻¹ raised to that, which understates the entropy of what is loosely bound.", "°C": [200, 300, 400], "forward": {"rev-vdW-DF2_zero_point_change_to_the_top_eV": -0.04, "rev-vdW-DF2_prefactor_over_the_top_at_300_°C_per_s": "4.9e+11", "log10_rate_constant_per_s": {"rev-vdW-DF2": [0.1, 2.1, 3.6], "r²SCAN+rVV10": [0.4, 2.4, 3.8], "optB88-vdW": [-0.3, 1.8, 3.2], "RPBE": [-1.3, 1.0, 2.6], "range": [1.7, 1.4, 1.2], "range_without_RPBE": [0.7, 0.6, 0.6]}}, "backward": {"rev-vdW-DF2_zero_point_change_to_the_top_eV": -0.02, "rev-vdW-DF2_prefactor_over_the_top_at_300_°C_per_s": "4.2e+12", "log10_rate_constant_per_s": {"rev-vdW-DF2": [4.5, 5.9, 6.9], "r²SCAN+rVV10": [3.2, 4.9, 6.0], "optB88-vdW": [4.6, 6.0, 7.0], "RPBE": [3.4, 5.0, 6.2], "range": [1.4, 1.1, 1.0], "range_without_RPBE": [1.4, 1.1, 1.0]}}}, "in_rev-vdW-DF2": {"apart": {"Al(C2H5)I*": "Al to 2 Al and 1 Sc; I to 1 Sc", "AlI*": "Al to 3 Al", "C2H5*": "C to 1 Al and 1 Sc; C to 1 Sc"}, "along_the_path": {"before": {"eV_against_the_top_on_the_structures_mesh": -1.15, "parting_Al1–C2_Å": 1.99, "bonded": "Al to 2 Al and 1 Sc; I to 1 Sc"}, "top": {"eV_against_the_top_on_the_structures_mesh": 0.0, "parting_Al1–C2_Å": 2.6, "bonded": "Al to 3 Al and 1 Sc; C to 1 Al; C to 1 Sc"}, "after": {"eV_against_the_top_on_the_structures_mesh": -0.46, "parting_Al1–C2_Å": 4.23, "bonded": "Al to 2 Al and 1 Sc; C to 1 Al and 1 Sc; C to 1 Sc; H to 1 Sc"}}, "at_the_top": {"bonds_to_the_slab_Å": {"Al1–Al(s)": [2.56, 2.59, 2.96], "Al1–Sc(s)": [3.14], "C2–Al(s)": [2.19], "C5–Sc(s)": [2.6]}, "own_bonds_Å": {"C2–H3": 1.11, "C2–H4": 1.11, "C2–C5": 1.53, "C5–H6": 1.1, "C5–H7": 1.12, "C5–H8": 1.11, "Al1–I9": 2.55}, "bader_charge_e": -1.06, "bader_charges_e": {"Al1": 0.44, "C2": -0.7, "H3": -0.04, "H4": 0.03, "C5": -0.08, "H6": 0.05, "H7": -0.03, "H8": -0.02, "I9": -0.7}, "work_function_eV": {"clean": 4.43, "with_it": 4.42}, "d_band_centre_of_the_bonded_atoms_when_clean_eV": 1.95, "largest_move_of_a_slab_atom_Å": 0.33, "wavenumbers_cm-1": "129i 17 27 72 113 128 178 192 233 282 320 364 504 857 927 968 1137 1171 1326 1379 1445 1461 2761 2813 2820 2904 2979", "structure_Å": "Al1 0.00 0.00 1.77; C2 -1.75 1.89 2.14; H3 -1.46 1.14 2.90; H4 -2.84 1.97 2.32; C5 -1.05 3.20 2.51; H6 -1.05 3.39 3.59; H7 -1.59 4.08 2.08; H8 0.02 3.23 2.21; I9 0.75 -0.26 4.19; Sc(s) 2.13 -1.31 -0.13; Al(s) -0.81 -1.54 -0.11; Al(s) -2.18 1.14 0.13; Al(s) 0.95 1.33 -0.24; Sc(s) -0.73 3.64 -0.03"}}, "run_times": ["a search for a fragment's poses with the learned potential PET-MAD (73 atoms): 548 s on 16 vCPUs (AMD EPYC).", "a search for a step's saddles with the learned potential PET-MAD (73 atoms): 1,065 s on 16 vCPUs (Intel Xeon).", "rev-vdW-DF2 search for a saddle and its ends in our DFT code, with the learned potential PET-MAD choosing the steps, 2 runs (73 atoms): 531 to 937 s each on 16 vCPUs (AMD EPYC, Intel Xeon).", "rev-vdW-DF2 relaxation of a slab in our DFT code (64 atoms): 17 s on 16 vCPUs (AMD EPYC).", "rev-vdW-DF2 single point on a slab in our DFT code, with a search for lower electronic states, 3 runs (64 to 73 atoms): 14 to 202 s each on 16 vCPUs (AMD EPYC).", "r²SCAN+rVV10 single point on a slab in our DFT code, with a search for lower electronic states, 2 runs (64 to 73 atoms): 59 to 82 s each on 16 vCPUs (AMD EPYC).", "optB88-vdW single point on a slab in our DFT code, with a search for lower electronic states, 2 runs (64 to 73 atoms): 23 to 75 s each on 16 vCPUs (AMD EPYC, Intel Xeon).", "RPBE single point on a slab in our DFT code, with a search for lower electronic states, 2 runs (64 to 73 atoms): 12 to 27 s each on 16 vCPUs (AMD EPYC).", "searches for saddles and their ends with a learned potential, and not DFT (73 atoms): 45 s on one shared H100.", "rev-vdW-DF2 force constants of an adsorbate by finite differences in our DFT code, 2 runs (73 atoms): 233 to 692 s each on 16 vCPUs (AMD EPYC, Intel Xeon)."]}